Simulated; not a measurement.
{"formula": "CaY2ZrO6", "space_group": "R3", "property": "point defect", "of": {"defect": "O vacancy", "site": ["O", "9b", 0.0586, 0.6748, 0.2741]}, "method": {"name": "HSE06 supercell at one k-point, with the atoms held where r²SCAN left them after a search in PBEsol, and corrected for its size", "program": "VASP 6.6.1, with our DFT code for the band gap and the permittivities, and pydefect 0.10.1 for the correction", "known_error": "Seven anion vacancies' levels were 0.5 eV from measured ones on average."}, "notes": ["The study in r²SCAN has these doubts. A charge more negative than −2 would be unusual for this defect, and isn't counted. Its last electrons may be trapped on the host's atoms beside it. Whether a charge more negative than −2 is stable isn't known, since that turns on an energy that this method can't give. The hybrid ran only on its structures, so a level beside a charge of −3 isn't settled here either.", "The remaining notes are on the crystal's structure and ground state.", "The gap in r²SCAN is typically 20 to 30% too narrow, by our tests."], "caution": "Some of these results are doubtful; see the notes after them.", "structure": {"cell": {"a": 5.707, "c": 14.949}, "sites": [["Ca", "3a", 0, 0, 0], ["Y", "3a", 0, 0, 0.2188], ["Y", "3a", 0, 0, 0.7207], ["Zr", "3a", 0, 0, 0.5086], ["O", "9b", 0.01, 0.3697, 0.7807], ["O", "9b", 0.0586, 0.6748, 0.2741]], "relaxed_in": "r²SCAN", "starting_structure": "a calculated one from the Alexandria database"}, "values": {"host_band_gap_eV": 6.23, "stable_charges": [2, 1, 0, -1, -2], "further_charges_may_be_stable": true, "transition_levels": [{"charges": "+2/+1", "above_valence_band_eV": 3.33, "below_conduction_band_eV": 2.9}, {"charges": "+1/0", "above_valence_band_eV": 4.41, "below_conduction_band_eV": 1.82}, {"charges": "0/-1", "above_valence_band_eV": 5.75, "below_conduction_band_eV": 0.48}, {"charges": "-1/-2", "above_valence_band_eV": 6.02, "below_conduction_band_eV": 0.21}]}, "ground_state": {"method": "r²SCAN", "program": "our DFT code", "energy_above_hull_meV_per_atom": 43, "magnetic_order": "none"}, "notes_on_the_results": {"notes": ["Charges from +2 to −4 were calculated, in a supercell of 60 atoms whose images lie 10.0 Å apart. There, at one mean-value k-point, away from Γ, VASP relaxed 19 defect structures with PBEsol, and then, with r²SCAN, the best at each charge that the defect held. A relaxation stops, often at its first step in the second functional, once it is predicted to gain under 4 meV more in the first or 8 meV in the second, and that gain is counted. One that runs out of steps may have up to 50 meV left. The size correction (after Kumagai and Oba) uses a static permittivity of 14.8 to 15.3 by axis. Of two sites it is on the one that is lowest at a charge of +2, by 0.44 eV in PBEsol. Its other charges were started only there, and on another site its levels may differ.", "VASP then ran HSE06 on seven of the defect's structures and on the perfect cell, with the atoms held. Those are the states that were stable in r²SCAN or might become so, and the hybrid hasn't tested any other charge. The valence-band top is the perfect cell's highest level, moved by r²SCAN's step from its k-point to the true top, and the gap of 6.2 eV is HSE06's by our DFT code.", "As the Fermi level rises through the gap, the defect's charge goes from +2 to +1, then 0, then −1, then −2. (+2/+1) lies 3.33 eV above the valence-band top and 2.90 eV below the conduction-band bottom. (+1/0) lies 4.41 eV above the valence-band top and 1.82 eV below the conduction-band bottom. (0/−1) lies 5.75 eV above the valence-band top and 0.48 eV below the conduction-band bottom. (−1/−2) lies 6.02 eV above the valence-band top and 0.21 eV below the conduction-band bottom.", "Counting from the valence-band top, the study from r²SCAN's energies, in the same gap, has (+2/+1) at 3.27 eV; (+1/0) at 4.43 eV; (0/−1) at 5.62 eV; (−1/−2) at 5.92 eV; (−2/−3) at 6.09 eV. Not all of that study's levels are settled.", "At a charge of +2, its nearest Zr (at first 2.17 Å away) moves about 0.2 Å outwards, its 2 nearest Y (at first 2.20 to 2.32 Å away) move about 0.2 Å outwards, and its nearest Ca (at first 2.29 Å away) moves about 0.15 Å outwards. At a charge of +1, with one unpaired electron and 64% of the atoms' spin on two Y and one Zr, its nearest Zr (at first 2.17 Å away) moves about 0.1 Å outwards, its 2 nearest Y (at first 2.20 to 2.32 Å away) move about 0.1 Å outwards, and its nearest Ca (at first 2.29 Å away) moves about 0.05 Å outwards. At a charge of 0, its nearest Zr (at first 2.17 Å away) moves about 0.05 Å outwards, its 2 nearest Y (at first 2.20 to 2.32 Å away) move about 0.05 Å outwards, and its nearest Ca (at first 2.29 Å away) moves by under 0.05 Å on average. At a charge of −1, with one unpaired electron and 52% of the atoms' spin on one Zr, its nearest Zr (at first 2.17 Å away) moves about 0.1 Å inwards, its 2 nearest Y (at first 2.20 to 2.32 Å away) move by under 0.05 Å on average, and its nearest Ca (at first 2.29 Å away) moves by under 0.05 Å on average. At a charge of −2, its nearest Zr (at first 2.17 Å away) moves about 0.15 Å inwards, its 2 nearest Y (at first 2.20 to 2.32 Å away) move by under 0.05 Å on average, and its nearest Ca (at first 2.29 Å away) moves about 0.1 Å inwards.", "That near the conduction-band bottom, and at so high a charge, (−1/−2) may not lie in the gap at all, given the error of the correction for the cell's size.", "In r²SCAN another spin lay about as low at a charge of −2. The hybrid wasn't run with that spin, so such a charge may be more stable than it seems here.", "In the study in r²SCAN, the last electron at a charge of −1 and −2 is bound hardly more deeply, if at all, than one that traps itself in the perfect crystal, which gains 0.60 eV with its self-interaction avoided. So it may belong or pass to the host, and those charges may not be stable. HSE06 often makes so wide a gap too narrow, by a few tenths of an eV or, in the widest, by over 2 eV, so levels may lie further from one edge or both than is given, and one just inside the true gap may be missed."]}, "run_times": {"this_property": ["Our DFT code, r²SCAN single point (10 atoms, 4×4×4 k-mesh): 6 s on 4 vCPUs (AMD EPYC).", "Our DFT code, HSE06 single point with band energies (10 atoms, 50 k-points, bands at 6 k-points): 74 s on 16 vCPUs (AMD EPYC).", "Our DFT code, r²SCAN single point with band energies (10 atoms, 5×5×5 k-mesh, bands at 4 k-points): 5 s on 4 vCPUs (AMD EPYC).", "Our DFT code, r²SCAN DFPT Γ-point phonons, permittivity and Born charges with their ground state (10 atoms, 4×4×4 k-mesh, further k-points of its own for the field's response): 19 s on 16 vCPUs (AMD EPYC).", "pydefect, finite-size charge corrections, 30 runs: 2 to 3 s each on 4 vCPUs, summing to 64 s.", "Its runs, timed or not, include those on the perfect crystal, and the semilocal search for the defect's structures."]}}